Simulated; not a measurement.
{"formula": "Pd5Cu4Ga", "space_group": "P4/mmm", "property": "Bader charges", "method": {"name": "r²SCAN, with Bader's analysis of the density", "program": "our DFT code", "known_error": "In our tests on over 100 crystals, our DFT code's and VASP's mean charges of an element differed by 0.01 e in the median, and by about 0.3 e at most, in perchlorates, where our DFT code's match a calculation with all the electrons."}, "notes": ["Sites are numbered by element in the order of the structure's list, and are given only where an element's atoms differ by 0.05 e or more.", "A Bader charge is not an oxidation state: in a salt it's usually smaller, and in an alloy it also counts how the atoms share the space.", "Our own script averages the atoms' charges, and gives any maximum of the density on a bond between two like atoms of a non-metal or metalloid to those atoms.", "Electrons between the atoms, as in an electride, count as an atom's unless the density has a maximum there."], "structure": {"cell": {"a": 3.022, "c": 14.682}, "sites": [["Pd", "1a", 0, 0, 0], ["Pd", "2g", 0, 0, 0.1988], ["Pd", "2g", 0, 0, 0.4005], ["Cu", "2h", 0.5, 0.5, 0.0988], ["Cu", "2h", 0.5, 0.5, 0.2952], ["Ga", "1d", 0.5, 0.5, 0.5]], "relaxed_in": "r²SCAN", "starting_structure": "a calculated one from the Alexandria database"}, "values": {"mean_charges_e": {"Pd": -0.33, "Cu": 0.24, "Ga": 0.69}, "charges_of_unlike_sites_e": {"Pd1": -0.26, "Pd2": -0.27, "Pd3": -0.42}, "mean_basin_volumes_Å3": {"Pd": 15.8, "Cu": 11.0, "Ga": 11.1}}, "ground_state": {"method": "r²SCAN", "program": "our DFT code", "energy_above_hull_meV_per_atom": 43, "magnetic_order": "none"}, "run_times": {"this_property": ["Our DFT code, r²SCAN single point with Bader charges (10 atoms, 676 k-points): 38 s on 4 vCPUs (AMD EPYC)."]}}